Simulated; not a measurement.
{"formula": "Ag12Au6Al", "space_group": "R-3", "property": "orbital make-up of the electronic states", "method": {"name": "r²SCAN, with Löwdin's projections of the states", "program": "our DFT code", "known_error": "In our tests on 61 crystals, our DFT code and VASP agreed within 0.05 eV on a centre and 1 point on a share nine times in ten, but another choice of orbitals often changes a share by 10 to 60% of itself, and typically moves a centre by 0.1 eV, or by 0.3 for an early metal's d and 0.7 for a metal's p."}, "notes": ["Our DFT code projects the states on free atoms' orbitals, made orthogonal by Löwdin's method, and our own script averages over energy, so counts and shares are approximate.", "A shell's centre is the mean energy of the middle 80% of its filled states, over all its element's atoms, and its marks are the means around their 10% and 90% points. Its count includes its share of the bonds, so a formally empty shell has one too.", "Energies are from the Fermi level, and states are counted down to −12 eV, or −17 for Al 3p. A shell may have gaps between its marks, so its centre is a mean and needn't be a level. Weight in a distant band can pull a mark far out, and the centre too.", "Densities of states are of both spins, and are converged to about 5%, except beside narrow peaks and in dips. Those at the Fermi level are averaged over about 0.1 eV, so beside a steep edge they take in its tail.", "These states are calculated without spin–orbit coupling, which would split Au 5d."], "caution": "Some of these results are doubtful; see the notes after them.", "values": {"filled_shells": {"Ag 4d": {"electrons_per_atom": 9.9, "centre_eV": -4.59, "lower_mark_eV": -6.1, "upper_mark_eV": -3.2}, "Au 5d": {"electrons_per_atom": 9.8, "centre_eV": -4.57, "lower_mark_eV": -6.3, "upper_mark_eV": -2.9}, "Al 3p": {"electrons_per_atom": 2.7, "centre_eV": -4.3, "lower_mark_eV": -7.4, "upper_mark_eV": -0.5}}, "states_at_the_fermi_level_per_eV_per_atom": 0.31, "mean_states_per_eV_per_atom_in_ranges_from_the_fermi_level": {"−1.5 to 0 eV": 0.25, "−0.3 to 0 eV": 0.3, "0 to 0.3 eV": 0.28, "0 to 1.5 eV": 0.28}, "shares_at_the_fermi_level_percent": {"Al 3p": 11, "Ag 4d": 10, "Au 5d": 8, "the rest": 71}, "states_at_the_fermi_level_per_eV_per_atom_of_its_element": {"Ag 4d": 0.049, "Au 5d": 0.084, "Al 3p": 0.64}}, "structure": {"cell": {"a": 9.804, "c": 12.184}, "sites": [["Ag", "18f", 0.0355, 0.1826, 0.8081], ["Ag", "18f", 0.0639, 0.8532, 0.4115], ["Au", "18f", 0.0326, 0.4411, 0.7066], ["Al", "3a", 0, 0, 0]], "relaxed_in": "r²SCAN", "starting_structure": "a calculated one from the Alexandria database"}, "ground_state": {"method": "r²SCAN", "program": "our DFT code", "energy_above_hull_meV_per_atom": 52, "magnetic_order": "none"}, "notes_on_the_results": {"notes": ["Within 1.5 eV of the Fermi level the density of states, per eV and atom and averaged over about 0.1 eV, is highest (0.31) at the Fermi level. Within 1.5 eV of the Fermi level it is lowest (0.19) at the upper end of that range.", "The rest of the states lies in shells that aren't named, such as most elements' outer s, or in no orbital, as between the atoms. At the Fermi level it is so large that the named shells are a poor description. Most metals' empty p shells aren't projected on, so their neighbours' counts and shares take in part of that weight."]}, "run_times": {"this_property": ["Our DFT code, r²SCAN single point with density of states (19 atoms, 5×5×5 k-mesh, 10×10×10 k-mesh for the density of states): 1.9 min on 16 vCPUs (Intel Xeon)."]}}